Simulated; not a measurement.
{"material": "amorphous SiO₂/largely crystalline HfO₂ with an oxide layer of Nb, at 3.6×10¹⁴ cations/cm²", "family": "thinner and thicker dipole layers between amorphous silica and largely crystalline hafnia", "design": {"dopant": "Nb", "codopant": null, "share": 50, "cations": 4}, "added_cations_1e14_per_cm2": {"Nb": 3.63}, "method": "Learned potentials made this structure. NEP89 quenched the two films, and PET-MAD relaxed them, and then, with every mass set to 25 u, melted the middle of the stack at 5000 K, held it at 3200 K for 4.5 ps, cooled it to 1400 K in 9 ps and then to 100 K, and relaxed it. r²SCAN at 500 eV (PAW, Γ point, dipole correction) then relaxed it for up to 12 steps, towards 0.12 eV/Å. Atoms tagged 0 stayed where the potentials put them, and those tagged 2 moved as one body. The undoped stacks' and crystalline oxides' values were calculated beforehand in the DFT code, with the same PAW files. A threshold shift is the vacuum step of a blank, which is the same stack with a layer of HfO₂, less this stack's. The blank's layer has as many cations as this one. What HSE06 adds to the blank is taken from a blank with eight. No cell was tested for whether bonds still join the silica to the hafnia.", "check_against_measurements": "At this dose the method failed its check. With La, Al and Y, mean shifts from the blank were 0.165 V off, where predicting no shift gives 0.166, though the three came out in the measured order. From the stack with no layer, which wasn't the check's zero, they were 0.05 V off. The measured values were interpolated or scaled from other doses, and the other elements and quantities are unchecked at this one. No measured shift was compared for Nb.", "limits": "There is no silicon channel, gate metal or fixed charge, and the layer was put at the interface by hand. The potentials have no explicit long-range electrostatics. PET-MAD's energies favour large dipoles more than r²SCAN's do, so it probably exaggerates differences between layers. The slab's free faces can set its gap. The melt's height is fixed by an assumed volume for each oxide, which the added thickness mostly repeats.", "note": "This is one small glass. Its step scatters from glass to glass by 0.6 to 1.2 V, depending on the layer, so only the mean of many is a prediction. A state's shares are as the DFT code divides it among the atoms, and another division would give other shares.", "zero_of_the_shifts": "The blank only adds HfO₂ to HfO₂, which should shift nothing, yet its vacuum step lies 0.21 ± 0.05 V from that of the stack with no layer, for an unknown cause. So the zero of these shifts is unsure by about that much, and those from the blank were mostly more negative than the measured ones.", "threshold_shift_of_all_cells_V": {"mean": -0.245, "standard_error": 0.067, "cells": 128, "mean_from_the_stack_with_no_layer": -0.032}, "r2SCAN": {"vacuum_step_hafnia_less_silica_eV": -1.21, "slab_gap_eV": 3.348, "highest_filled_state_shares": {"O": 0.94, "Si": 0.0, "Hf": 0.06, "Nb": 0.0}, "lowest_empty_state_shares": {"O": 0.32, "Si": 0.01, "Hf": 0.05, "Nb": 0.63}, "threshold_shift_V": 0.251, "largest_force_left_eV_per_angstrom": 0.072, "dopants": {"Nb": {"effective_coordination_number": 4.69, "oxygen_bond_angstrom": 1.917, "share_of_its_oxygens_on_Si": 0.28, "share_of_its_oxygens_on_Hf": 0.72}}, "Si_O_Si_bridges": 41, "oxygens_on_one_Si": 13, "O_O_bonds": 0}, "structure_from_the_learned_potentials": {"cell_angstrom": [10.5, 10.5, 28.0], "elements": "O O O Si O O Si Si O O O O O O Si O O Si Si O O O Si O O Si Si Si Si O O O Si Si O O O O O O O O O Si O Si O O O O O O Si Si Si O Si O Si O Si O O Si O Si Si O O O O O O O Hf O O O Hf O O O Hf O O O O Hf Hf Hf O Hf Hf Hf O Hf Hf O Hf O Hf Hf O O O Hf Hf O O O O O Hf O O O Hf O O O Hf Hf O Hf O Hf Hf O O O O O O O O O Hf O O O O O O O O O Nb O O Nb O Nb O O O O O Nb", "tags": "00101011101100111000011000001111010101111000110011001100011111110000110021212221121112122211212111211121221221111212221222212111111222112222121211111111111111", "positions_angstrom": [[1.993, 1.491, 8.788], [4.124, 2.274, 7.391], [0.127, 10.337, 11.437], [9.264, 4.665, 5.867], [9.051, 8.905, 10.019], [5.684, 2.677, 5.36], [5.191, 9.059, 9.138], [3.374, 3.557, 11.039], [7.919, 0.663, 10.27], [8.797, 4.752, 7.422], [10.29, 6.9, 14.573], [0.416, 5.759, 9.596], [2.145, 7.383, 7.851], [10.11, 0.345, 8.543], [6.813, 6.315, 9.805], [0.039, 7.807, 12.201], [3.405, 3.804, 9.456], [0.971, 0.713, 7.781], [4.201, 2.12, 5.785], [4.209, 0.537, 5.423], [8.827, 8.846, 5.876], [4.656, 2.55, 11.153], [8.726, 10.252, 9.166], [0.707, 1.694, 6.498], [6.186, 9.282, 5.856], [2.077, 8.446, 6.619], [9.853, 7.606, 6.186], [4.667, 9.713, 6.244], [5.436, 2.656, 12.555], [3.742, 4.924, 11.843], [6.245, 7.773, 9.063], [6.68, 4.936, 8.887], [0.854, 7.152, 8.816], [9.598, 5.133, 10.373], [7.365, 2.613, 7.49], [8.384, 6.256, 10.281], [4.688, 10.034, 7.833], [4.462, 9.089, 12.711], [10.154, 2.277, 12.725], [1.034, 8.315, 9.909], [2.9, 0.228, 11.43], [10.065, 7.369, 7.813], [2.804, 2.816, 5.212], [7.881, 3.848, 8.408], [5.546, 10.189, 10.475], [6.91, 0.2, 11.461], [1.689, 9.894, 7.223], [1.978, 3.761, 7.489], [10.065, 4.804, 11.912], [5.9, 6.285, 11.145], [3.549, 8.567, 5.943], [7.71, 10.076, 7.88], [4.006, 9.638, 11.297], [10.413, 3.78, 13.152], [2.926, 2.761, 8.358], [8.186, 3.61, 5.194], [1.425, 3.113, 6.104], [5.02, 6.474, 13.624], [0.832, 7.703, 13.624], [7.199, 9.443, 12.391], [5.188, 5.47, 12.372], [6.508, 1.439, 12.453], [1.928, 1.221, 14.169], [10.413, 8.841, 10.955], [9.304, 6.249, 5.45], [7.235, 2.443, 5.868], [7.643, 9.903, 6.269], [7.726, 0.898, 5.578], [8.908, 3.756, 9.701], [1.992, 2.888, 11.466], [0.268, 4.088, 5.533], [0.856, 7.983, 5.635], [8.282, 4.841, 22.754], [6.424, 10.426, 17.825], [1.738, 3.088, 22.378], [7.654, 7.002, 13.803], [8.28, 1.342, 22.749], [0.266, 10.089, 20.992], [9.653, 8.338, 21.279], [9.304, 0.782, 18.604], [1.466, 1.333, 18.922], [0.264, 3.09, 20.991], [5.255, 8.459, 17.308], [1.81, 6.36, 16.751], [8.633, 6.723, 16.681], [2.989, 10.096, 20.795], [3.759, 4.551, 15.458], [1.739, 10.089, 22.38], [1.739, 6.588, 22.374], [6.989, 6.589, 22.382], [1.381, 3.855, 13.958], [2.716, 2.924, 18.656], [4.405, 8.341, 21.276], [2.592, 9.906, 18.765], [3.033, 8.341, 22.746], [6.069, 8.297, 13.671], [5.676, 4.662, 16.827], [1.527, 8.298, 18.905], [6.985, 3.088, 22.378], [1.29, 10.327, 16.825], [8.045, 9.772, 18.803], [0.156, 1.463, 17.293], [0.59, 1.34, 22.806], [4.227, 8.562, 19.135], [3.033, 4.838, 22.744], [9.652, 1.339, 21.279], [5.102, 1.314, 17.315], [5.842, 8.343, 22.806], [5.515, 3.088, 20.988], [9.34, 1.348, 15.625], [6.901, 8.025, 18.407], [4.83, 6.494, 16.757], [2.584, 10.132, 15.369], [2.991, 6.591, 20.79], [3.806, 1.411, 15.76], [5.517, 6.591, 20.992], [4.4, 1.338, 21.278], [0.592, 4.842, 22.804], [6.093, 8.92, 15.481], [8.24, 10.09, 20.795], [6.988, 10.089, 22.378], [9.651, 4.84, 21.279], [8.283, 8.339, 22.752], [1.291, 1.18, 12.246], [0.592, 8.336, 22.805], [1.248, 6.359, 18.787], [8.195, 6.447, 18.64], [7.249, 4.715, 15.543], [1.773, 2.809, 16.718], [4.252, 2.638, 13.66], [9.946, 5.422, 19.022], [8.239, 6.589, 20.796], [0.267, 6.589, 20.984], [5.84, 4.839, 22.803], [4.092, 1.273, 19.12], [3.875, 10.031, 17.156], [4.404, 4.839, 21.274], [5.839, 1.339, 22.805], [2.986, 3.085, 20.791], [3.031, 1.341, 22.754], [2.427, 4.824, 18.974], [8.237, 3.093, 20.794], [9.321, 8.264, 19.173], [5.519, 10.09, 20.986], [3.503, 8.273, 15.518], [2.132, 6.696, 13.804], [8.654, 6.077, 14.967], [6.752, 5.113, 18.375], [6.119, 4.138, 12.699], [3.082, 6.453, 15.435], [3.878, 8.619, 10.005], [2.788, 2.932, 14.918], [1.302, 9.158, 14.108], [4.503, 3.29, 17.75], [6.633, 2.467, 16.483], [9.408, 3.295, 17.253], [9.345, 4.171, 14.39], [8.392, 2.919, 15.846]]}, "structure_after_r2SCAN": {"cell_angstrom": [10.5, 10.5, 28.0], "elements": "O O O Si O O Si Si O O O O O O Si O O Si Si O O O Si O O Si Si Si Si O O O Si Si O O O O O O O O O Si O Si O O O O O O Si Si Si O Si O Si O Si O O Si O Si Si O O O O O O O Hf O O O Hf O O O Hf O O O O Hf Hf Hf O Hf Hf Hf O Hf Hf O Hf O Hf Hf O O O Hf Hf O O O O O Hf O O O Hf O O O Hf Hf O Hf O Hf Hf O O O O O O O O O Hf O O O O O O O O O Nb O O Nb O Nb O O O O O Nb", "tags": "00101011101100111000011000001111010101111000110011001100011111110000110021212221121112122211212111211121221221111212221222212111111222112222121211111111111111", "positions_angstrom": [[1.993, 1.491, 8.788], [4.124, 2.274, 7.391], [0.074, 10.311, 11.404], [9.264, 4.665, 5.867], [9.016, 8.885, 9.975], [5.684, 2.677, 5.36], [5.207, 9.052, 9.119], [3.406, 3.553, 10.985], [7.935, 0.682, 10.24], [8.797, 4.752, 7.422], [10.298, 6.906, 14.515], [0.431, 5.75, 9.568], [2.145, 7.383, 7.851], [10.11, 0.345, 8.543], [6.827, 6.327, 9.769], [-0.009, 7.756, 12.131], [3.426, 3.836, 9.413], [0.971, 0.713, 7.781], [4.201, 2.12, 5.785], [4.209, 0.537, 5.423], [8.827, 8.846, 5.876], [4.701, 2.552, 11.058], [8.729, 10.252, 9.151], [0.707, 1.694, 6.498], [6.186, 9.282, 5.856], [2.077, 8.446, 6.619], [9.853, 7.606, 6.186], [4.667, 9.713, 6.244], [5.474, 2.661, 12.463], [3.769, 4.914, 11.793], [6.266, 7.777, 9.018], [6.682, 4.937, 8.874], [0.854, 7.152, 8.816], [9.606, 5.134, 10.333], [7.365, 2.613, 7.49], [8.395, 6.255, 10.249], [4.688, 10.034, 7.833], [4.478, 9.134, 12.692], [10.156, 2.277, 12.608], [1.018, 8.332, 9.887], [2.901, 0.214, 11.342], [10.065, 7.369, 7.813], [2.804, 2.816, 5.212], [7.881, 3.848, 8.408], [5.562, 10.187, 10.44], [6.931, 0.2, 11.421], [1.689, 9.894, 7.223], [1.978, 3.761, 7.489], [10.09, 4.823, 11.863], [5.912, 6.326, 11.109], [3.549, 8.567, 5.943], [7.71, 10.076, 7.88], [4.02, 9.634, 11.258], [10.436, 3.766, 13.063], [2.926, 2.761, 8.358], [8.186, 3.61, 5.194], [1.425, 3.113, 6.104], [5.008, 6.458, 13.571], [0.834, 7.665, 13.524], [7.232, 9.441, 12.335], [5.209, 5.468, 12.311], [6.542, 1.444, 12.402], [1.942, 1.195, 14.03], [10.368, 8.821, 10.919], [9.304, 6.249, 5.45], [7.235, 2.443, 5.868], [7.643, 9.903, 6.269], [7.726, 0.898, 5.578], [8.913, 3.749, 9.69], [2.029, 2.876, 11.398], [0.268, 4.088, 5.533], [0.856, 7.983, 5.635], [8.248, 4.777, 22.567], [6.416, 10.373, 17.7], [1.704, 3.024, 22.191], [7.659, 6.935, 13.604], [8.245, 1.277, 22.563], [0.232, 10.025, 20.806], [9.618, 8.274, 21.092], [9.329, 0.688, 18.41], [1.455, 1.292, 18.741], [0.23, 3.026, 20.804], [5.256, 8.4, 17.172], [1.853, 6.336, 16.606], [8.558, 6.726, 16.508], [2.955, 10.032, 20.608], [3.774, 4.509, 15.317], [1.704, 10.025, 22.194], [1.704, 6.523, 22.187], [6.955, 6.524, 22.195], [1.4, 3.837, 13.854], [2.719, 2.877, 18.481], [4.37, 8.277, 21.09], [2.574, 9.86, 18.575], [2.998, 8.277, 22.56], [6.099, 8.268, 13.585], [5.69, 4.602, 16.676], [1.502, 8.262, 18.733], [6.951, 3.024, 22.192], [1.318, 10.279, 16.634], [8.05, 9.699, 18.623], [0.162, 1.4, 17.108], [0.555, 1.276, 22.62], [4.192, 8.494, 18.956], [2.998, 4.774, 22.558], [9.618, 1.275, 21.092], [5.116, 1.259, 17.16], [5.807, 8.278, 22.62], [5.48, 3.024, 20.802], [9.364, 1.319, 15.423], [6.876, 7.959, 18.291], [4.843, 6.435, 16.609], [2.633, 10.082, 15.198], [2.957, 6.526, 20.604], [3.817, 1.372, 15.606], [5.483, 6.526, 20.805], [4.366, 1.274, 21.092], [0.557, 4.778, 22.617], [6.183, 8.871, 15.382], [8.206, 10.025, 20.609], [6.953, 10.025, 22.192], [9.616, 4.775, 21.092], [8.248, 8.275, 22.565], [1.279, 1.163, 12.134], [0.557, 8.272, 22.618], [1.252, 6.318, 18.642], [8.183, 6.387, 18.462], [7.269, 4.667, 15.399], [1.776, 2.766, 16.552], [4.282, 2.62, 13.546], [9.942, 5.372, 18.828], [8.205, 6.525, 20.609], [0.233, 6.524, 20.798], [5.806, 4.775, 22.617], [4.073, 1.212, 18.946], [3.892, 9.986, 16.986], [4.369, 4.775, 21.088], [5.804, 1.274, 22.618], [2.951, 3.02, 20.605], [2.997, 1.276, 22.568], [2.431, 4.774, 18.799], [8.202, 3.028, 20.608], [9.317, 8.193, 18.994], [5.484, 10.026, 20.799], [3.566, 8.235, 15.353], [2.126, 6.654, 13.672], [8.652, 6.054, 14.811], [6.75, 5.038, 18.227], [6.155, 4.143, 12.605], [3.12, 6.416, 15.289], [3.913, 8.585, 9.994], [2.803, 2.896, 14.792], [1.341, 9.128, 13.942], [4.513, 3.232, 17.594], [6.635, 2.405, 16.301], [9.4, 3.212, 17.122], [9.377, 4.158, 14.295], [8.4, 2.87, 15.69]]}, "run_times": ["melt and quench of 2 cells with the learned potential PET-MAD, 64 runs (158 atoms): 1,985 to 5,702 s each on 4 vCPUs (AMD EPYC, Intel Xeon).", "r²SCAN relaxation, 128 runs (158 atoms): 85 to 743 s each on 16 vCPUs (AMD EPYC, Intel Xeon).", "HSE06 single point, 4 runs (158 atoms): 402 to 542 s each on 16 vCPUs (AMD EPYC)."]}